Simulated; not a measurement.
{"formula": "Mg2Ni5B2As", "space_group": "P4/mbm", "property": "electric field gradients and quadrupole couplings", "method": {"name": "r²SCAN", "program": "our DFT code", "known_error": "In our tests on 74 crystals, 83 quadrupole couplings of various elements lay typically 10% from the measured ones, and within 25% four times in five, though small ones can be far off."}, "notes": ["The gradients are for atoms at rest. Vzz is the tensor's principal value of largest size. A coupling is the size of eQVzz/h, for the isotope's tabulated quadrupole moment Q (Stone, IAEA, INDC(NDS)-0833, 2021). A site's number counts its element's sites in the structure's order."], "caution": "Some of these results are doubtful; see the notes after them.", "values": {"sites": {"Mg": {"Vzz_1e21_V_per_m2": 1.47, "asymmetry": 0.11, "isotope": "25Mg", "quadrupole_coupling_size_MHz": 7.06, "highest_NQR_line_MHz": 2.11}, "Ni1": {"Vzz_1e21_V_per_m2": 2.14, "asymmetry": 0.19, "isotope": "61Ni", "quadrupole_coupling_size_MHz": 8.38, "highest_NQR_line_MHz": 4.22}, "Ni2": {"Vzz_1e21_V_per_m2": -3.38, "asymmetry": 0.56, "isotope": "61Ni", "quadrupole_coupling_size_MHz": 13.3, "highest_NQR_line_MHz": 6.96}, "B": {"Vzz_1e21_V_per_m2": -0.52, "asymmetry": 0.43, "isotope": "11B", "quadrupole_coupling_size_MHz": 0.515, "highest_NQR_line_MHz": 0.265}, "As": {"Vzz_1e21_V_per_m2": 5.87, "asymmetry": 0.0, "Vzz_axis": "along c", "isotope": "75As", "quadrupole_coupling_size_MHz": 44.1, "highest_NQR_line_MHz": 22.1}}}, "structure": {"cell": {"a": 8.621, "c": 2.967}, "sites": [["Mg", "4g", 0.1755, 0.6755, 0], ["Ni", "2c", 0, 0.5, 0.5], ["Ni", "8j", 0.0694, 0.2218, 0.5], ["B", "4g", 0.3802, 0.8802, 0], ["As", "2a", 0, 0, 0]], "relaxed_in": "r²SCAN", "starting_structure": "a calculated one from the Alexandria database"}, "ground_state": {"method": "r²SCAN", "program": "our DFT code", "energy_above_hull_meV_per_atom": 110, "magnetic_order": "none"}, "notes_on_the_results": {"notes": ["By Löwdin's projections, As's p orbital along the axis of Vzz holds 1.19 electrons, and the two across it 1.37 each on average. These counts move charge from anions to cations, so they compare only between sites with like neighbours, and to about 0.03 electron. In our tests an imbalance of under 0.2 electron followed the gradient poorly.", "The gradient at Ni1 and Ni2 is less sure than the known error says. In our repeats of gradients over 0.3 × 10²¹ V/m² that passed our other checks, our DFT code's and VASP's sizes differed by over a quarter at 17 of 48 sites of Ni and 12 of 44 of Ir, against 4% of all others.", "At Mg, Ni1, Ni2 and B, a coarser mesh of k-points may change the gradient by up to a quarter, or by 0.04 × 10²¹ V/m² where it is small."]}, "run_times": {"this_property": ["Our DFT code, r²SCAN single point with electric field gradients (20 atoms, 832 k-points): 30 s on 16 vCPUs (Intel Xeon).", "Our DFT code, r²SCAN single point with electric field gradients (20 atoms, 384 k-points): 1.7 min on 4 vCPUs (Intel Xeon).", "Our DFT code, r²SCAN single point (20 atoms, 384 k-points): 93 s on 4 vCPUs (Intel Xeon).", "Together these used 21 vCPU-minutes."]}}